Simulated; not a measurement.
{"material": "amorphous SiO₂/largely crystalline HfO₂ with an oxide layer of 75% Rb and 25% Ti", "family": "dipole layers between amorphous silica and largely crystalline hafnia", "design": {"dopant": "Ti", "codopant": "Rb", "share": 75}, "added_cations_1e14_per_cm2": {"Rb": 5.44, "Ti": 1.81}, "method": "Learned potentials made this structure. NEP89 quenched the two films, and PET-MAD relaxed them, and then, with every mass set to 25 u, melted the middle of the stack at 5000 K, held it at 3200 K for 4.5 ps, cooled it to 1400 K in 9 ps and then to 100 K, and relaxed it. r²SCAN at 500 eV (PAW, Γ point, dipole correction) then relaxed it for up to 12 steps, towards 0.12 eV/Å. Atoms tagged 0 stayed where the potentials put them, and those tagged 2 moved as one body. The undoped stacks' and crystalline oxides' values were calculated beforehand in the DFT code, with the same PAW files. A threshold shift is the vacuum step of a blank, which is the same stack with a layer of HfO₂, less this stack's.", "check_against_measurements": "This method missed its check: for six elements, differences between mean shifts were 0.32 V off, where 0.25 was allowed and predicting no change gives 0.44. That supports a large change's direction, and not its size. The other quantities are unchecked. No measured shift was compared for Rb. Measured with Ti alone, in other stacks: about +0.25 V for 1 nm of its oxide (Maeng et al., Applied Physics Letters 96, 082905, 2010).", "limits": "There is no silicon channel, gate metal or fixed charge, and the layer was put at the interface by hand. The potentials have no explicit long-range electrostatics. PET-MAD's energies favour large dipoles more than r²SCAN's do, so it probably exaggerates differences between layers. The slab's free faces can set its gap. The melt's height is fixed by an assumed volume for each oxide, which the added thickness mostly repeats.", "note": "This is one small glass. Its step scatters from glass to glass by 0.6 to 1.2 V, depending on the layer, so only the mean of many is a prediction. A state's shares are as the DFT code divides it among the atoms, and another division would give other shares.", "zero_of_the_shifts": "The blank only adds HfO₂ to HfO₂, which should shift nothing, yet its vacuum step lies 0.26 ± 0.05 V from that of the stack with no layer, for an unknown cause. So the zero of these shifts is unsure by about that much, and those from the blank were mostly more negative than the measured ones.", "threshold_shift_of_all_cells_V": {"mean": -1.564, "standard_error": 0.106, "cells": 126, "mean_from_the_stack_with_no_layer": -1.302}, "r2SCAN": {"vacuum_step_hafnia_less_silica_eV": 0.017, "slab_gap_eV": 3.652, "highest_filled_state_shares": {"O": 0.95, "Si": 0.0, "Hf": 0.05, "Rb": 0.0, "Ti": 0.0}, "lowest_empty_state_shares": {"O": 0.2, "Si": 0.0, "Hf": 0.04, "Rb": 0.0, "Ti": 0.76}, "threshold_shift_V": -1.033, "largest_force_left_eV_per_angstrom": 0.039, "dopants": {"Rb": {"effective_coordination_number": 5.2, "oxygen_bond_angstrom": 2.877, "share_of_its_oxygens_on_Si": 0.59, "share_of_its_oxygens_on_Hf": 0.48}, "Ti": {"effective_coordination_number": 4.19, "oxygen_bond_angstrom": 1.889, "share_of_its_oxygens_on_Si": 0.22, "share_of_its_oxygens_on_Hf": 0.67}}, "Si_O_Si_bridges": 45, "oxygens_on_one_Si": 7, "O_O_bonds": 0}, "structure_from_the_learned_potentials": {"cell_angstrom": [10.5, 10.5, 29.0], "elements": "O Si O O O Si Si Si Si O O Si O O O O Si O O O O O O Si O Si O O O O O Si O O O O Si O O Si O O Si O Si Si O O O Si Si Si Si O Si Si O Si O O O Si Si O O O O O O O O O O Hf O O O Hf Hf Hf O O O Hf O O O O Hf Hf Hf Hf O Hf Hf O O O O O Hf Hf O O O Hf Hf Hf O O O O O O O Hf O O O O O O O Hf O O Hf Hf Hf O O Hf O O O O Hf O O O O O O Hf O O O O Rb Rb Rb O Rb Ti O O Ti Rb Rb", "tags": "100111011111110000011000110101110111101010111000010100011101000001110001222211122121211111112122112221212221222211121112211212122111221122112212111111111111111", "positions_angstrom": [[3.897, 1.353, 11.984], [4.524, 10.298, 5.731], [1.972, 4.996, 6.277], [3.327, 0.109, 9.649], [7.686, 3.628, 14.014], [0.222, 3.82, 16.379], [3.104, 3.962, 6.848], [8.822, 4.902, 9.972], [5.52, 9.144, 11.058], [0.225, 7.459, 10.549], [3.335, 3.849, 12.183], [2.789, 5.367, 12.122], [1.614, 0.118, 11.73], [4.484, 3.014, 10.0], [4.598, 0.019, 7.369], [3.506, 0.895, 5.068], [0.924, 6.164, 6.742], [7.426, 4.479, 6.124], [9.435, 8.549, 8.441], [8.158, 4.056, 11.208], [6.572, 10.317, 11.358], [1.912, 10.171, 6.673], [0.801, 6.593, 8.312], [9.848, 1.529, 6.076], [1.627, 5.497, 13.218], [7.144, 3.971, 12.564], [3.828, 8.836, 5.507], [8.886, 0.509, 12.442], [4.62, 3.964, 6.18], [2.278, 5.817, 10.65], [10.449, 4.863, 10.227], [9.252, 7.844, 9.941], [3.237, 8.404, 8.026], [1.5, 2.821, 16.493], [6.488, 5.471, 12.557], [4.016, 6.338, 12.536], [3.092, 0.101, 11.278], [7.57, 10.186, 7.324], [5.913, 2.976, 12.197], [2.565, 8.672, 6.551], [8.608, 8.751, 11.089], [9.697, 3.078, 6.482], [4.443, 2.784, 11.595], [6.052, 7.731, 11.629], [5.41, 6.269, 11.68], [2.15, 1.126, 5.951], [9.974, 0.565, 7.389], [9.91, 5.659, 6.358], [6.497, 2.114, 6.712], [0.905, 6.147, 9.876], [7.138, 0.727, 6.141], [8.217, 10.363, 11.192], [8.919, 4.444, 6.83], [8.658, 4.427, 8.449], [4.135, 9.626, 8.654], [4.713, 4.394, 9.199], [5.37, 8.966, 9.453], [0.443, 5.267, 14.301], [6.092, 4.233, 8.326], [4.078, 9.356, 11.767], [2.488, 2.455, 6.847], [8.942, 10.105, 8.207], [6.124, 3.7, 6.783], [1.508, 7.546, 6.068], [8.492, 1.073, 5.296], [5.043, 5.597, 10.248], [8.65, 0.326, 9.657], [8.377, 6.471, 9.935], [3.309, 4.565, 8.313], [6.03, 0.002, 5.195], [0.724, 1.404, 5.218], [10.464, 1.871, 18.428], [3.644, 2.784, 22.114], [5.394, 3.901, 22.395], [0.147, 5.311, 21.913], [5.388, 5.272, 23.864], [3.648, 4.229, 18.289], [7.148, 0.372, 19.819], [7.145, 5.575, 19.751], [7.147, 1.318, 23.505], [7.145, 0.062, 21.923], [8.85, 1.489, 20.175], [1.893, 0.022, 23.877], [5.414, 2.942, 18.442], [7.142, 8.035, 22.106], [5.375, 9.435, 20.305], [1.861, 6.717, 19.867], [8.973, 8.431, 16.439], [1.988, 8.294, 18.491], [3.659, 0.358, 19.779], [0.158, 5.567, 19.733], [1.957, 2.893, 18.54], [3.632, 5.312, 21.914], [0.086, 7.383, 16.16], [8.898, 3.9, 22.398], [8.891, 5.275, 23.865], [1.907, 1.43, 19.984], [5.415, 1.462, 19.94], [8.9, 0.022, 23.875], [5.395, 0.023, 23.878], [5.392, 9.153, 22.405], [3.637, 5.585, 19.775], [3.641, 0.06, 21.921], [5.711, 3.056, 16.369], [0.147, 2.785, 22.116], [3.638, 6.563, 23.499], [1.895, 3.902, 22.402], [0.114, 0.363, 19.833], [0.146, 0.063, 21.917], [0.14, 8.037, 22.109], [5.398, 2.465, 23.925], [1.887, 7.715, 23.928], [8.943, 4.13, 20.16], [3.741, 7.012, 18.211], [5.383, 6.701, 20.132], [3.646, 1.316, 23.505], [5.43, 4.174, 20.186], [7.197, 4.267, 18.2], [7.058, 7.047, 18.286], [1.897, 2.465, 23.932], [5.392, 7.713, 23.927], [9.115, 3.397, 16.613], [8.917, 6.682, 19.953], [7.139, 6.566, 23.494], [0.331, 4.333, 18.104], [7.137, 5.311, 21.909], [5.394, 8.172, 18.735], [8.892, 9.153, 22.401], [0.146, 1.314, 23.505], [0.052, 6.958, 18.09], [1.719, 8.358, 16.374], [8.769, 8.262, 18.538], [7.148, 2.786, 22.111], [8.888, 7.715, 23.926], [8.825, 9.448, 20.247], [1.862, 4.18, 20.232], [1.89, 9.153, 22.402], [3.64, 8.036, 22.115], [1.973, 9.429, 20.243], [3.664, 1.735, 18.172], [1.891, 5.273, 23.876], [8.896, 2.466, 23.932], [7.045, 9.537, 18.294], [0.14, 6.567, 23.499], [0.146, 9.474, 18.411], [6.71, 5.617, 15.739], [0.919, 5.4, 15.92], [3.716, 9.505, 18.264], [3.412, 0.951, 15.54], [0.213, 2.415, 11.983], [7.405, 7.651, 14.206], [7.33, 1.795, 18.277], [3.897, 5.471, 15.805], [7.219, 4.043, 15.976], [0.003, 3.751, 14.526], [10.013, 6.579, 14.258], [8.848, 2.823, 18.734], [8.503, 0.737, 15.689], [0.285, 8.94, 12.982]]}, "structure_after_r2SCAN": {"cell_angstrom": [10.5, 10.5, 29.0], "elements": "O Si O O O Si Si Si Si O O Si O O O O Si O O O O O O Si O Si O O O O O Si O O O O Si O O Si O O Si O Si Si O O O Si Si Si Si O Si Si O Si O O O Si Si O O O O O O O O O O Hf O O O Hf Hf Hf O O O Hf O O O O Hf Hf Hf Hf O Hf Hf O O O O O Hf Hf O O O Hf Hf Hf O O O O O O O Hf O O O O O O O Hf O O Hf Hf Hf O O Hf O O O O Hf O O O O O O Hf O O O O Rb Rb Rb O Rb Ti O O Ti Rb Rb", "tags": "100111011111110000011000110101110111101010111000010100011101000001110001222211122121211111112122112221212221222211121112211212122111221122112212111111111111111", "positions_angstrom": [[3.921, 1.391, 11.968], [4.524, 10.298, 5.731], [1.972, 4.996, 6.277], [3.339, 0.117, 9.641], [7.805, 3.627, 13.92], [0.38, 3.963, 16.177], [3.104, 3.962, 6.848], [8.866, 4.919, 9.96], [5.56, 9.168, 11.03], [0.272, 7.489, 10.549], [3.369, 3.911, 12.15], [2.856, 5.439, 12.032], [1.658, 0.132, 11.723], [4.491, 3.028, 9.99], [4.598, 0.019, 7.369], [3.506, 0.895, 5.068], [0.924, 6.164, 6.742], [7.426, 4.479, 6.124], [9.435, 8.549, 8.441], [8.195, 4.036, 11.146], [6.603, 10.348, 11.324], [1.912, 10.171, 6.673], [0.801, 6.593, 8.312], [9.848, 1.529, 6.076], [1.641, 5.67, 13.028], [7.205, 3.988, 12.511], [3.828, 8.836, 5.507], [8.909, 0.587, 12.394], [4.62, 3.964, 6.18], [2.369, 5.86, 10.539], [10.493, 4.889, 10.22], [9.292, 7.862, 9.953], [3.237, 8.404, 8.026], [1.672, 2.98, 16.258], [6.576, 5.497, 12.484], [4.091, 6.386, 12.476], [3.134, 0.126, 11.275], [7.57, 10.186, 7.324], [5.941, 3.018, 12.173], [2.565, 8.672, 6.551], [8.655, 8.797, 11.082], [9.697, 3.078, 6.482], [4.468, 2.824, 11.589], [6.119, 7.758, 11.564], [5.488, 6.293, 11.635], [2.15, 1.126, 5.951], [9.974, 0.565, 7.389], [9.91, 5.659, 6.358], [6.497, 2.114, 6.712], [0.944, 6.175, 9.873], [7.138, 0.727, 6.141], [8.241, 10.402, 11.166], [8.919, 4.444, 6.83], [8.658, 4.427, 8.449], [4.135, 9.626, 8.654], [4.719, 4.406, 9.192], [5.387, 8.982, 9.427], [0.458, 5.376, 14.096], [6.092, 4.233, 8.326], [4.13, 9.39, 11.752], [2.488, 2.455, 6.847], [8.942, 10.105, 8.207], [6.124, 3.7, 6.783], [1.508, 7.546, 6.068], [8.492, 1.073, 5.296], [5.085, 5.618, 10.212], [8.664, 0.353, 9.633], [8.426, 6.488, 9.941], [3.309, 4.565, 8.313], [6.03, 0.002, 5.195], [0.724, 1.404, 5.218], [10.627, 2.043, 18.175], [3.816, 2.994, 21.84], [5.566, 4.111, 22.122], [0.319, 5.521, 21.64], [5.559, 5.482, 23.591], [3.811, 4.402, 18.045], [7.306, 0.556, 19.546], [7.311, 5.775, 19.489], [7.319, 1.528, 23.231], [7.317, 0.272, 21.649], [9.007, 1.685, 19.929], [2.065, 0.232, 23.603], [5.554, 3.116, 18.213], [7.314, 8.245, 21.832], [5.542, 9.634, 20.021], [2.02, 6.918, 19.585], [9.152, 8.647, 16.167], [2.16, 8.474, 18.218], [3.824, 0.534, 19.515], [0.321, 5.761, 19.477], [2.13, 3.077, 18.312], [3.804, 5.522, 21.64], [0.222, 7.539, 15.915], [9.07, 4.11, 22.124], [9.063, 5.485, 23.592], [2.071, 1.621, 19.74], [5.579, 1.654, 19.69], [9.072, 0.232, 23.601], [5.567, 0.233, 23.604], [5.564, 9.363, 22.132], [3.804, 5.78, 19.51], [3.813, 0.27, 21.648], [5.831, 3.219, 16.157], [0.319, 2.995, 21.842], [3.81, 6.773, 23.225], [2.067, 4.112, 22.128], [0.282, 0.546, 19.565], [0.318, 0.273, 21.644], [0.312, 8.247, 21.835], [5.57, 2.675, 23.651], [2.059, 7.925, 23.655], [9.108, 4.336, 19.886], [3.912, 7.182, 17.931], [5.55, 6.905, 19.867], [3.818, 1.526, 23.231], [5.595, 4.383, 19.92], [7.339, 4.444, 17.948], [7.229, 7.224, 18.012], [2.069, 2.675, 23.658], [5.564, 7.923, 23.653], [9.277, 3.581, 16.429], [9.083, 6.888, 19.691], [7.311, 6.776, 23.22], [0.539, 4.512, 17.863], [7.309, 5.521, 21.636], [5.56, 8.349, 18.466], [9.064, 9.363, 22.128], [0.318, 1.524, 23.232], [0.19, 7.123, 17.817], [1.858, 8.527, 16.078], [8.93, 8.455, 18.272], [7.32, 2.996, 21.838], [9.06, 7.925, 23.652], [8.996, 9.652, 19.959], [2.036, 4.387, 19.973], [2.062, 9.363, 22.128], [3.812, 8.246, 21.841], [2.154, 9.62, 19.958], [3.821, 1.904, 17.923], [2.063, 5.483, 23.602], [9.068, 2.676, 23.658], [7.204, 9.718, 18.012], [0.312, 6.777, 23.225], [0.332, 9.649, 18.145], [6.801, 5.747, 15.488], [1.009, 5.538, 15.674], [3.876, 9.686, 17.972], [3.324, 0.796, 15.46], [0.284, 2.442, 11.86], [7.44, 7.862, 14.141], [7.491, 1.968, 18.009], [3.997, 5.499, 15.548], [7.343, 4.201, 15.843], [0.116, 3.838, 14.309], [9.991, 6.654, 14.064], [9.002, 2.985, 18.504], [8.561, 0.994, 15.34], [0.275, 9.071, 13.009]]}, "run_times": ["melt and quench of 2 cells with the learned potential PET-MAD, 64 runs (159 atoms): 2,963 to 5,869 s each on 4 vCPUs (AMD EPYC, Intel Xeon).", "r²SCAN relaxation, 126 runs (159 atoms): 98 to 1,283 s each on 16 vCPUs (AMD EPYC, Intel Xeon).", "HSE06 single point, 4 runs (159 atoms): 597 to 708 s each on 16 vCPUs (AMD EPYC)."]}